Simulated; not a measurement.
{"formula": "K4In2Si8O21", "space_group": "P2_1/c", "property": "elastic stiffness", "method": {"name": "r²SCAN, from the stresses under strains of about 1% with the atoms relaxed, at 0 K", "program": "dft", "known_error": "In our tests of r²SCAN on semiconductors and insulators without moments, the bulk modulus was typically 6% from the measured one (167 crystals), and the shear modulus 4%, mostly too high (57)."}, "notes": ["The constants are the independent ones, in Voigt's notation, with x along a and y in the plane of a and b.", "The first three moduli are a polycrystal's, as Hill's means of Reuss's and Voigt's bounds, and they give the sound speeds and the Debye temperature. The hydrostatic bulk modulus is a single crystal's, in the limit of zero pressure. The minimum conductivity is Cahill's estimate of what vibrations alone would carry in the same solid fully disordered, at high temperature, and isn't the crystal's.", "An elastically stable crystal can still have unstable vibrations.", "The remaining notes are on the crystal's structure and ground state.", "The gap in r²SCAN is typically 20 to 30% too narrow, by our tests."], "values": {"bulk_modulus_GPa": 53.4, "shear_modulus_GPa": 34.3, "young_modulus_GPa": 84.7, "poisson_ratio": 0.24, "elastically_stable": true, "elastic_constants_GPa": {"C11": 75.3, "C12": 27.3, "C13": 23.5, "C22": 150, "C23": 41.2, "C33": 116, "C44": 42.1, "C55": 23.2, "C66": 35.4, "C15": 8.4, "C25": -1.0, "C35": 17.0, "C46": 0.4}, "density_g_per_cm3": 3.09, "hydrostatic_bulk_modulus_GPa": 48.5, "bulk_modulus_bounds_GPa": [48.5, 58.3], "shear_modulus_bounds_GPa": [31.8, 36.7], "universal_anisotropy_index": 0.97, "bulk_over_shear_modulus": 1.56, "young_moduli_along_x_y_z_GPa": [66.1, 127, 90.1], "linear_compressibilities_along_x_y_z_per_TPa": [11.2, 2.73, 6.7], "longitudinal_sound_speed_km_per_s": 5.67, "transverse_sound_speed_km_per_s": 3.33, "mean_sound_speed_km_per_s": 3.69, "debye_temperature_K": 450, "minimum_lattice_thermal_conductivity_W_per_m_K": 1.2}, "structure": {"cell": {"a": 8.393, "b": 11.544, "c": 13.405, "beta": 128.36}, "sites": [["K", "4e", 0.2793, 0.1426, 0.7949], ["K", "4e", 0.2994, 0.5323, 0.8069], ["In", "4e", 0.24, 0.6668, 0.0408], ["Si", "4e", 0.1128, 0.6734, 0.2866], ["Si", "4e", 0.188, 0.542, 0.5042], ["Si", "4e", 0.2069, 0.1311, 0.4981], ["Si", "4e", 0.4759, 0.1639, 0.1653], ["O", "2a", 0, 0, 0], ["O", "4e", 0.0604, 0.1493, 0.5346], ["O", "4e", 0.0994, 0.5608, 0.3564], ["O", "4e", 0.1056, 0.1815, 0.3543], ["O", "4e", 0.1579, 0.7091, 0.8607], ["O", "4e", 0.2878, 0.0028, 0.5089], ["O", "4e", 0.2833, 0.6412, 0.2684], ["O", "4e", 0.297, 0.6534, 0.5905], ["O", "4e", 0.3476, 0.0654, 0.0549], ["O", "4e", 0.4122, 0.2118, 0.5938], ["O", "4e", 0.4608, 0.1535, 0.2778]], "relaxed_in": "r²SCAN", "starting_structure": "a measured one from the Crystallography Open Database"}, "ground_state": {"method": "r²SCAN", "program": "dft", "energy_above_hull_meV_per_atom": 0, "magnetic_order": "none"}, "run_times": {"this_property": ["r²SCAN relaxation in a fixed cell for the elastic constants, 9 runs (70 atoms, 24 k-points): from 48 s (3 steps) to 1.8 min (6 steps) on 16 vCPUs (Intel Xeon), summing to 13 min."]}}